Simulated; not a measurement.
{"formula": "Ta2Mn3Al", "space_group": "P6_3/mmc", "property": "relaxed structure and formation energy", "method": {"name": "r²SCAN", "program": "dft", "known_error": "On magnetic metals in our tests, it missed measured formation enthalpies by 0.08 eV per atom and volumes by 2% on average. Its competing phases and elements may have used any of our builds. Put on one zero, their energies agreed within 0.13 meV per atom in nine of ten, but about one magnetic run in fifty ended in another state."}, "notes": ["A learned potential took the relaxation's first steps, and DFT finished it. No distortion of lower symmetry was looked for, except any that an order of spins or orbitals brings, so the crystal may be unstable against one.", "In our tests the cohesive energies of 22 transition metals missed by 0.4 eV per atom on average, and a compound carries its elements' errors in proportion.", "The states at the Fermi level are averaged over about 0.1 eV.", "The formation energy is relative to bcc Ta, antiferromagnetic δ-Mn (lower in r²SCAN than its usual form) and fcc Al.", "Our list of phases has no other structure of this formula, so none was compared.", "r²SCAN can give a metal moments that are too large, or that the real one lacks, and can choose the wrong order."], "caution": "Some of these results are doubtful; see the notes after them.", "structure": {"cell": {"a": 4.94, "c": 8.157}, "sites": [["Ta", "4f", "1/3", "2/3", 0.0657], ["Mn", "6h", 0.8277, 0.6554, 0.25], ["Al", "2a", 0, 0, 0]], "relaxed_in": "r²SCAN", "before_relaxation": {"source": "a guess, made by putting other elements into another crystal's structure, and relaxing or resizing it with learned potentials", "space_group": "P6_3/mmc", "cell": {"a": 4.917, "c": 8.101}, "sites": [["Ta", "4f", "1/3", "2/3", 0.0647], ["Mn", "6h", 0.8278, 0.6556, 0.25], ["Al", "2a", 0, 0, 0]]}}, "values": {"formation_energy_eV_per_atom": -0.213, "energy_above_hull_meV_per_atom": 0, "cohesive_energy_eV_per_atom": 5.08, "band_gap_eV": 0.0, "states_at_fermi_level_per_eV_per_atom": 0.49, "unenhanced_sommerfeld_coefficient_mJ_per_K2_per_mol_of_atoms": 1.16, "density_g_per_cm3": 10.67, "volume_Å3_per_atom": 14.37, "magnetic_order": "antiferromagnetic", "kind_of_order_is_decided_in_this_method": true, "net_moment_μB_per_formula_unit": 0.0, "formation_energy_with_spin_orbit_eV_per_atom": -0.218, "band_gap_with_spin_orbit_eV": 0.0, "states_at_fermi_level_with_spin_orbit_per_eV_per_atom": 0.5, "dimensions_of_bonding": 3, "is_polar": false, "nearest_neighbours_Å": {"Mn–Mn": 2.39, "Mn–Al": 2.52, "Ta–Mn": 2.89}, "neighbours": {"Ta": "9 Mn (6 at 2.89 and 3 at 2.92 Å), 3 Al at 2.90 Å and 4 Ta (1 at 3.01 and 3 at 3.05 Å)", "Mn": "4 Mn (2 at 2.39 and 2 at 2.55 Å), 2 Al at 2.52 Å and 6 Ta (4 at 2.89 and 2 at 2.92 Å) [icosahedron]", "Al": "6 Mn at 2.52 Å and 6 Ta at 2.90 Å [icosahedron]"}, "lowest_mixture_of_other_formulas": [{"formula": "TaMn2", "space_group": "P6_3/mmc", "share_of_atoms": 0.5, "formation_energy_eV_per_atom": -0.095, "structure_is_from": "the Materials Project"}, {"formula": "TaMnAl", "space_group": "Imma", "share_of_atoms": 0.5, "formation_energy_eV_per_atom": -0.312, "structure_is_from": "Alexandria"}], "energy_above_that_mixture_meV_per_atom": -10}, "notes_on_the_results": {"notes": ["The values with spin–orbit coupling rest on a further run, with no atom moved and the spins started along c. All the others leave it out. The coupling's change in the states at the Fermi level is only rough, above all near a band's edge, since its tetrahedra aren't corrected for the bands' curvature.", "The hull is built from a list of measured and predicted phases of these elements, in the same method. Most of those were relaxed by a learned potential and then loosely by DFT, which in a few left the potential's cell as it was. Where a further search of such a phase's structure and magnetic order ended lower and lowers the hull, that result counts.", "The relaxed crystal is itself among the listed phases, one built by analogy with a form of Zr₂Fe₃Al.", "A non-collinear magnetic order, of which none was calculated, is likely to be lower.", "In its magnetic order, a distortion strains the crystal by up to 1.6% and shifts atoms by up to 0.04 Å, which is averaged out in the structure that is given."]}, "run_times": {"relaxation_and_ground_state": ["The learned potential PET-OMat, first guess at the structure, which DFT may not use (12 atoms): 10 s on 4 vCPUs (AMD EPYC).", "r²SCAN single point, 4 runs (12 atoms, spin-polarised): from 25 s (75 k-points) to 53 s (320 k-points, light settings) on 4 vCPUs (AMD EPYC), summing to 2.7 min.", "r²SCAN relaxation, 7 runs (spin-polarised): from 20 s (12 atoms, 320 k-points, 10 steps) to 48 s (24 atoms, 128 k-points, 6 steps) on 16 vCPUs, summing to 3.6 min.", "r²SCAN single point, 7 runs (12 atoms): from 9 s (75 k-points, spin-polarised) to 31 s (320 k-points, spin-polarised, light settings) on 4 vCPUs (AMD EPYC), summing to 2.4 min.", "r²SCAN single point, 25 runs (spin-polarised): from 9 s (12 atoms, 320 k-points, light settings) to 40 s (24 atoms, 240 k-points) on 16 vCPUs, summing to 6.5 min.", "r²SCAN single point with band energies (12 atoms, 480 k-points, bands at 219 k-points, spin-polarised): 42 s on 16 vCPUs (AMD EPYC).", "r²SCAN single point with density of states (12 atoms, 108 k-points, 864-point k-mesh for the density of states, spin-polarised): 26 s on 16 vCPUs (AMD EPYC).", "r²SCAN+SOC single point with density of states (12 atoms, 108 k-points, 864-point k-mesh for the density of states): 68 s on 16 vCPUs (AMD EPYC).", "Together these used 3.7 vCPU-hours."]}}